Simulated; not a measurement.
{"formula": "LiCuSbO4", "space_group": "Imma", "property": "orbital make-up of the electronic states", "method": {"name": "r²SCAN+U (U = 3 eV on Cu), with Löwdin's projections of the states", "program": "our DFT code", "known_error": "In our tests on eleven compounds of Cr to Ni, VASP's U, which acts on other orbitals than our DFT code's, gave the d states 1 to 9 points more of the valence edge, in one made the lowest empty state another band's, and moved the d states' centre up by up to 0.4 eV and the anion's p down by up to 0.6 in the five where those were compared, while another choice of orbitals often changes a share by 10 to 60% of itself."}, "notes": ["Our DFT code projects the states on free atoms' orbitals, made orthogonal by Löwdin's method, and our own script averages over energy, so counts and shares are approximate.", "A shell's centre is the mean energy of the middle 80% of its filled states, over all its element's atoms, and its marks are the means around their 10% and 90% points. Its count includes its share of the bonds, so a formally empty shell has one too.", "What a shell has below the lowest energy that is counted, as in the 2s bands of N, O and F, is left out, so its count can be short.", "Energies are from the valence-band top, and states are counted down to −12 eV, or −17 for Sb 5s. A shell may have gaps between its marks, so its centre is a mean and needn't be a level. Weight in a distant band can pull a mark far out, and the centre too.", "The U lowers the filled states of the shell that it acts on and raises the empty ones, so these figures depend on its size.", "The shares of the highest filled and the lowest empty state are means over any states that are degenerate with them. Those within 0.3 eV can differ, since a flatter band nearby can outweigh that state.", "The rest of the states lies in shells that aren't named, such as most elements' outer s, or in no orbital, as between the atoms. Most metals' empty p shells aren't projected on, so their neighbours' counts and shares take in part of that weight.", "These states are calculated without spin–orbit coupling, which would split Sb 5p.", "The remaining notes are on the crystal's structure and ground state.", "In our tests on ten oxides and oxychlorides of divalent Cu, the gap in r²SCAN with a U missed measured ones by 0.4 eV on average, and was from 1.0 too narrow to 0.4 too wide.", "r²SCAN+U can choose the wrong magnetic order, or give one to a crystal that really has none."], "caution": "The crystal's structure or ground state is in some doubt; see the notes after the results.", "structure": {"cell": {"a": 5.74, "b": 6.044, "c": 9.181}, "sites": [["Li", "4e", 0, 0.25, 0.6555], ["Cu", "4c", 0.25, 0.25, 0.25], ["Sb", "4a", 0, 0, 0], ["O", "8h", 0, 0.0284, 0.2149], ["O", "8i", 0.2315, 0.25, 0.987]], "relaxed_in": "r²SCAN+U (U = 3 eV on Cu)", "starting_structure": "a calculated one from the Materials Project"}, "values": {"filled_shells": {"Cu 3d": {"electrons_per_atom": 9.2, "centre_eV": -3.33, "lower_mark_eV": -5.6, "upper_mark_eV": -1.3}, "Sb 5s": {"electrons_per_atom": 0.7, "centre_eV": -8.53, "lower_mark_eV": -9.4, "upper_mark_eV": -7.0}, "Sb 5p": {"electrons_per_atom": 1.1, "centre_eV": -5.3, "lower_mark_eV": -6.3, "upper_mark_eV": -3.3}, "O 2p": {"electrons_per_atom": 5.1, "centre_eV": -3.19, "lower_mark_eV": -6.2, "upper_mark_eV": -1.1}}, "shares_within_0.3_eV_of_the_valence_band_top_percent": {"O 2p": 74, "Cu 3d": 23, "the rest": 2}, "shares_within_0.3_eV_of_the_conduction_band_bottom_percent": {"Cu 3d": 66, "O 2p": 28, "Sb 5p": 1, "the rest": 5}, "shares_of_the_highest_filled_state_percent": {"O 2p": 78, "Cu 3d": 20, "the rest": 1}, "shares_of_the_lowest_empty_state_percent": {"Cu 3d": 67, "O 2p": 25, "Sb 5p": 1, "the rest": 6}, "other_spins_edge_below_the_valence_band_top_eV": 0.18, "other_spins_edge_above_the_conduction_band_bottom_eV": 0.15, "top_and_bottom_have_opposite_spins": true}, "ground_state": {"method": "r²SCAN+U", "program": "our DFT code", "energy_above_hull_meV_per_atom": 26, "magnetic_order": "ferromagnetic", "kind_of_order_is_decided_in_this_method": false}, "notes_on_the_results": {"notes": ["The remaining notes are on the crystal's structure and ground state.", "Another structure of this formula, one from the Materials Project in space group Cmc2_1, lies 18 meV per atom below the crystal.", "The magnetic order is undecided, since the lowest states are too close to rank with confidence.", "The electrons with a U may settle in several states, and this is the lowest that a search found in this cell."]}, "run_times": {"this_property": ["Our DFT code, r²SCAN+U single point with density of states (14 atoms, 6×6×6 k-mesh, 12×12×12 k-mesh for the density of states, spin-polarised): 46 s on 16 vCPUs (Intel Xeon)."]}}